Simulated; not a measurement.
{"formula": "YTiO3F", "space_group": "C2/m", "property": "Bader charges", "method": {"name": "r²SCAN, with Bader's analysis of the density", "program": "our DFT code", "known_error": "In our tests on over 100 crystals, our DFT code's and VASP's mean charges of an element differed by 0.01 e in the median, and by about 0.3 e at most, in perchlorates, where our DFT code's match a calculation with all the electrons."}, "notes": ["A Bader charge is not an oxidation state: in a salt it's usually smaller, and in an alloy it also counts how the atoms share the space.", "Our own script averages the atoms' charges, and gives any maximum of the density on a bond between two like atoms of a non-metal or metalloid to those atoms.", "The remaining notes are on the crystal's structure and ground state.", "In a wide-gap oxide of Ti, V, Nb, Ta, Mo or W, the gap in r²SCAN is typically 0 to 15% below the measured edge of absorption, by our tests."], "values": {"mean_charges_e": {"Y": 2.31, "Ti": 2.34, "O": -1.27, "F": -0.84}, "mean_basin_volumes_Å3": {"Y": 12.9, "Ti": 7.0, "O": 14.9, "F": 16.6}}, "structure": {"cell": {"a": 9.974, "b": 3.73, "c": 9.06, "beta": 105.25}, "sites": [["Y", "4i", 0.2376, 0, 0.1812], ["Ti", "4i", 0.384, 0, 0.5801], ["O", "4i", 0.1736, 0, 0.4306], ["O", "4i", 0.3625, 0, 0.779], ["O", "4i", 0.4256, 0, 0.3678], ["F", "4i", 0.1595, 0, 0.9232]], "relaxed_in": "r²SCAN", "starting_structure": "a calculated one, made by putting other elements into a structure from the Materials Project or the Crystallography Open Database and relaxing it with the learned potential PET-OMat"}, "ground_state": {"method": "r²SCAN", "program": "our DFT code", "energy_above_hull_meV_per_atom": 38, "magnetic_order": "none"}, "run_times": {"this_property": ["Our DFT code, r²SCAN single point with Bader charges (12 atoms, 240 k-points): 23 s on 4 vCPUs (AMD EPYC)."]}}